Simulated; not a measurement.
{"formula": "Pb0.75Mn0.25S", "space_group": "Fm-3m", "property": "random alloy", "of": {"alloy": "Pb1-xMnxS", "x": 0.25}, "method": {"name": "r²SCAN+rVV10 on a special quasirandom cell of 64 atoms, at 0 K and without the entropy of mixing; the gap is HSE06's without spin–orbit coupling, from that cell's highest filled level to its lowest empty one", "program": "The DFT code, and icet 4.0 for the arrangement", "known_error": "In our tests on 44 magnetic insulators of 3d metals, HSE06 missed the measured gap, mostly an edge of absorption, by 0.7 eV on average, and was usually too wide."}, "notes": ["The gap is that of one small arrangement, whose outermost levels may lie on a few atoms, so it can differ in a larger cell.", "The cell's spins were started in the antiferromagnetic order that was found for MnS. No other start was tried, so a lower state may exist, and a real alloy's spins may be disordered. The mixing energy is taken from each end member's own lowest state, which for PbS has no moments.", "Without a U, r²SCAN's gap in a compound with moments on an open d shell can be several times too narrow, or missing.", "r²SCAN+rVV10 can choose the wrong magnetic order for an end member, or give one to a crystal that really has none.", "Spin–orbit coupling is left out, which may narrow the gap.", "The distances are means over each shared site's 6 nearest atoms.", "Our list of phases has no other structure of this formula, so none was compared."], "values": {"band_gap_eV": 1.09, "mixing_energy_meV_per_atom": 56.5, "interaction_parameter_eV_per_shared_site": 0.602, "formation_energy_eV_per_atom": -0.719, "net_spin_moment_μB_per_atom": null, "mean_sizes_of_spin_moments_in_atomic_spheres_μB": {"Mn": 4.37}, "density_g_per_cm3": 6.92, "volume_Å3_per_atom": 24.13, "volume_above_vegards_law_percent": 1.9, "mean_nearest_neighbour_distances_Å": {"Pb–S": 2.96, "Mn–S": 2.71}}, "structure": {"cell": {"a": 5.779}, "sites": [[{"Pb": 0.75, "Mn": 0.25}, "4a", 0, 0, 0], ["S", "4b", 0.5, 0.5, 0.5]], "relaxed_in": "r²SCAN+rVV10", "starting_structure": "one between the relaxed PbS and MnS, both begun in the structure of PbS, which is a measured one from the Crystallography Open Database"}, "ground_state": {"method": "r²SCAN+rVV10", "program": "dft", "energy_above_hull_meV_per_atom": 60}, "notes_on_the_results": {"notes": ["Among measured and predicted phases the hull is of PbS (Fm-3m) and MnS (F-43m), and lies 4 meV per atom below the end members in this structure, from which the mixing energy is taken.", "The cell's net moment of 0.31 μB per atom doesn't count as a value, since it depends on how this one arrangement shares the atoms between the two directions of spin.", "The structure is the supercell's average, in PbS's symmetry, and the atoms lie up to 0.51 Å from its sites. A learned potential took the relaxation's first steps, and DFT finished it.", "The formation energy is relative to fcc Pb, antiferromagnetic δ-Mn (lower in r²SCAN+rVV10 than its usual form) and orthorhombic S₈.", "The MnS on the hull lies 13 meV per atom below its usual form, which is in space group Fm-3m (COD 9008675)."]}, "run_times": {"this_property": ["r²SCAN+rVV10 single point, 13 runs: from 3 s (2 atoms, 6×6×6 k-mesh) to 12 s (4 atoms, 864 k-points, spin-polarised, light settings) on 4 vCPUs, summing to 95 s.", "r²SCAN+rVV10 single point, 2 runs (spin-polarised): 7 s (8 atoms, 432 k-points, light settings) and 4.0 min (64 atoms, 36 k-points) on 16 vCPUs (AMD EPYC).", "r²SCAN+rVV10 relaxation, 6 runs: from 5 s (2 atoms, 7×7×7 k-mesh, 5 steps) to 10 s (4 atoms, 108 k-points, spin-polarised, 6 steps) on 4 vCPUs, summing to 42 s.", "r²SCAN+rVV10 relaxation, 2 runs (spin-polarised): 7 s (2 atoms, 18×18×18 k-mesh, 3 steps) and 4.8 min (64 atoms, 12 k-points, 7 steps) on 16 vCPUs (AMD EPYC).", "r²SCAN+rVV10 single point with band energies, 4 runs: from 3 s (2 atoms, 432 k-points, bands at 12 k-points) to 10 s (4 atoms, 500 k-points, bands at 99 k-points, spin-polarised) on 4 vCPUs, summing to 29 s.", "r²SCAN+rVV10 single point with band energies, 2 runs (64 atoms, 36 k-points, spin-polarised): 4.1 min (bands at 7 k-points) and 8.5 min (bands at 76 k-points) on 16 vCPUs (AMD EPYC).", "r²SCAN+rVV10+SOC single point with band energies, 2 runs (2 atoms, 6×6×6 k-mesh): 3 s (bands at 7 k-points) and 6 s (with a search for the band edges over many further k-points) on 4 vCPUs.", "The learned potential PET-OMat, first guess at the structure, which DFT may not use (2 atoms): 9 s on 4 vCPUs (Intel Xeon).", "The learned potential PET-OMat, relaxations of the shaken end members, with the choice of their supercell (64 atoms): 21 s on 4 vCPUs (Intel Xeon).", "icet and the learned potential PET-OMat, search for a special quasirandom structure, and its relaxation to start DFT from (64 atoms): 46 s on 4 vCPUs (Intel Xeon).", "HSE06 single point with band energies (64 atoms, 4 k-points, bands at 1 k-point, spin-polarised): 3.9 min on 32 vCPUs (AMD EPYC).", "PBEsol+U single point (64 atoms, 2 k-points, spin-polarised): 29 s on 4 vCPUs (AMD EPYC).", "HSE06 single point (64 atoms, 4 k-points, spin-polarised): 32 min on 32 vCPUs (AMD EPYC).", "Together these used 25 vCPU-hours.", "Of these, the runs added for a random alloy's supercell (methods run: r²SCAN+rVV10, a learned potential, HSE06, PBEsol+U) used 25 vCPU-hours.", "A calculation may also rest on runs that weren't added for it.", "Its runs, timed or not, include those on its pure end members."]}}